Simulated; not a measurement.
{"formula": "KNaAgP", "space_group": "P2_1/m", "property": "Bader charges", "method": {"name": "r²SCAN+rVV10, with Bader's analysis of the density", "program": "our DFT code", "known_error": "In our tests on over 100 crystals, our DFT code's and VASP's mean charges of an element differed by 0.01 e in the median, and by about 0.3 e at most, in perchlorates, where our DFT code's match a calculation with all the electrons."}, "notes": ["A Bader charge is not an oxidation state: in a salt it's usually smaller, and in an alloy it also counts how the atoms share the space.", "Our own script averages the atoms' charges, and gives any maximum of the density on a bond between two like atoms of a non-metal or metalloid to those atoms.", "The remaining notes are on the crystal's structure and ground state.", "The gap in r²SCAN+rVV10 is typically 20 to 30% too narrow, by our tests."], "structure": {"cell": {"a": 5.727, "b": 5.63, "c": 6.209, "beta": 102.64}, "sites": [["K", "2e", 0.4521, 0.25, 0.811], ["Na", "2e", 0.8189, 0.25, 0.4879], ["Ag", "2a", 0, 0, 0], ["P", "2e", 0.2415, 0.25, 0.2858]], "relaxed_in": "r²SCAN+rVV10", "starting_structure": "a calculated one from the Open Quantum Materials Database"}, "values": {"mean_charges_e": {"K": 0.73, "Na": 0.82, "Ag": -0.22, "P": -1.33}, "mean_basin_volumes_Å3": {"K": 21.2, "Na": 11.0, "Ag": 27.2, "P": 38.3}}, "ground_state": {"method": "r²SCAN+rVV10", "program": "our DFT code", "energy_above_hull_meV_per_atom": 18, "magnetic_order": "none"}, "run_times": {"this_property": ["Our DFT code, r²SCAN+rVV10 single point with Bader charges (8 atoms, 200 k-points): 22 s on 4 vCPUs (Intel Xeon)."]}}